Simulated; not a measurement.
{"formula": "Sn5Se4", "space_group": "P2_1/c", "property": "Mössbauer parameters", "of": {"nucleus": "119Sn"}, "method": {"name": "r²SCAN+rVV10", "program": "dft", "known_error": "In our tests its isomer shifts missed 27 measured ones by 0.12 mm/s on average, and its splittings were typically a quarter off, and too large for tin(II)."}, "notes": ["The parameters are for atoms at rest. Velocities are for the γ ray of 23.87 keV. The splitting has the sign of eQVzz, for the excited level's tabulated quadrupole moment Q of −132 mb (Stone, IAEA, INDC(NDS)-0833, 2021). A site's number counts its element's sites in the structure's order.", "The isomer shift is against CaSnO₃ or SnO₂, from the density at the nucleus by a straight line that is fitted to the measured shifts of 27 sites. How well it ranks similar crystals hasn't been tested.", "Spin–orbit coupling is left out, which can move the gradients at and beside Sn. In our tests it moved some heavy elements' by next to nothing, and Bi's in Bi₂Se₃ by over half.", "Where the asymmetry is near 1, the signs and Vzz's axis say little."], "caution": "The crystal's structure or ground state is in some doubt; see the notes after the results.", "structure": {"cell": {"a": 7.654, "b": 5.778, "c": 12.435, "beta": 109.32}, "sites": [["Sn", "2a", 0, 0, 0], ["Sn", "4e", 0.1825, 0.173, 0.7028], ["Sn", "4e", 0.3553, 0.7354, 1.0292], ["Se", "4e", 0.0967, 0.1333, 0.372], ["Se", "4e", 0.4298, 0.6148, 0.343]], "relaxed_in": "r²SCAN+rVV10", "starting_structure": "a calculated one from the Open Quantum Materials Database"}, "values": {"sites": {"Sn1": {"isomer_shift_mm_per_s": 2.67, "quadrupole_splitting_mm_per_s": 2.65, "Vzz_1e21_V_per_m2": -31.3, "asymmetry": 0.36, "Vzz_axis": "towards a neighbouring Sn"}, "Sn2": {"isomer_shift_mm_per_s": 2.76, "quadrupole_splitting_mm_per_s": 1.21, "Vzz_1e21_V_per_m2": -14.5, "asymmetry": 0.22, "Vzz_axis": "at 65° to its shortest bond (to Se)"}, "Sn3": {"isomer_shift_mm_per_s": 3.16, "quadrupole_splitting_mm_per_s": 1.33, "Vzz_1e21_V_per_m2": -14.1, "asymmetry": 0.95, "Vzz_axis": "at 77° to its shortest bond (to Se)"}}, "mean_isomer_shift_mm_per_s": 2.9}, "ground_state": {"method": "r²SCAN+rVV10", "program": "dft", "energy_above_hull_meV_per_atom": 97, "magnetic_order": "none"}, "notes_on_the_results": {"notes": ["By Löwdin's projections, Sn1's valence shell holds 1.56 s and 2.31 p electrons, of which the p orbital along the axis of Vzz holds 0.98 electrons, and the two across it 0.66 each on average; Sn2's valence shell holds 1.61 s and 2.00 p electrons, of which the p orbital along the axis of Vzz holds 0.78 electrons, and the two across it 0.61 each on average; Sn3's valence shell holds 1.77 s and 1.99 p electrons, of which the p orbital along the axis of Vzz holds 0.80 electrons, and the two across it 0.59 each on average. These counts move charge from anions to cations, so they compare only between sites with like neighbours, and to about 0.03 electron. In our tests such counts followed large changes of a gradient, but not always those of about 10%. In a few test crystals an s electron was worth about +3.6 mm/s of shift, and a p electron −0.4.", "The remaining notes are on the crystal's structure and ground state.", "The crystal's relaxation moved far from the starting structure.", "In r²SCAN+rVV10, a gap as narrow as this crystal's is often half the real one, or less."]}, "run_times": {"this_property": ["r²SCAN+rVV10 single point with electric field gradients (18 atoms, 80 k-points): 18 s on 16 vCPUs (AMD EPYC).", "r²SCAN+rVV10 single point (18 atoms, 80 k-points): 24 s on 16 vCPUs (AMD EPYC).", "Together these used 11 vCPU-minutes."]}}